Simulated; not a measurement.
{"formula": "Cu2ZnSiS4", "space_group": "I-42m", "property": "point defect", "of": {"defect": "Fe on Zn's site"}, "method": {"name": "HSE06 supercell at one k-point, with the atoms held where r²SCAN left them after a search in PBEsol, and corrected for its size", "program": "VASP 6.6.1, with our DFT code for the band gap and the permittivities, and pydefect 0.10.1 for the correction", "known_error": "Twelve levels of V to Ni in five semiconductors, none an oxide or halide, lay 0.2 eV too near the valence band on average and up to 0.75."}, "notes": ["Charges from +4 to −2 were calculated, in a supercell of 48 atoms whose images lie 9.8 Å apart. There, at one mean-value k-point, away from Γ, VASP relaxed 34 defect structures with PBEsol, and then, with r²SCAN, the best at each charge that the defect held. A relaxation stops, often at its first step in the second functional, once it is predicted to gain under 4 meV more in the first or 8 meV in the second, and that gain is counted. One that runs out of steps may have up to 50 meV left. The size correction (after Kumagai and Oba) uses a static permittivity of 8.4 to 9.4 by axis.", "VASP then ran HSE06 on five of the defect's structures and on the perfect cell, with the atoms held. Those are the states that were stable in r²SCAN or might become so, with any other spin that lay lowest in PBEsol but that neither of the two could hold, and the hybrid hasn't tested any other charge. The valence-band top is the perfect cell's highest level, moved by r²SCAN's step from its k-point to the true top, and the gap of 2.5 eV is HSE06's by our DFT code.", "Where Fe has a partly filled d or f shell, its levels are less sure, since its structures and spins come from semilocal functionals, and a hybrid too can misplace such a shell.", "An electron that might trap itself beside it wasn't sought. Only the nearest neighbours are listed, so longer bonds may be left out.", "The remaining notes are on the crystal's structure and ground state.", "r²SCAN puts Cu's and Ag's filled d levels too high, so such a compound's gap is typically 0.6 to 1.1 eV too narrow, and can close."], "caution": "Some of these results are doubtful; see the notes after them.", "structure": {"cell": {"a": 5.225, "c": 10.486}, "sites": [["Cu", "4d", 0, 0.5, 0.25], ["Zn", "2a", 0, 0, 0], ["Si", "2b", 0, 0, 0.5], ["S", "8i", 0.2333, 0.2333, 0.3772]], "relaxed_in": "r²SCAN", "starting_structure": "a calculated one from the Alexandria database"}, "values": {"host_band_gap_eV": 2.54, "stable_charges": [0, -1], "transition_levels": [{"charges": "0/-1", "above_valence_band_eV": 2.21, "below_conduction_band_eV": 0.33}]}, "ground_state": {"method": "r²SCAN", "program": "our DFT code", "energy_above_hull_meV_per_atom": 0, "magnetic_order": "none"}, "notes_on_the_results": {"notes": ["As the Fermi level rises through the gap, the defect's charge goes from 0 to −1. (0/−1) lies 2.21 eV above the valence-band top and 0.33 eV below the conduction-band bottom. No positive state was found to be stable in the gap (though the crossing (+1/0) lies only 0.43 eV inside the valence band).", "Counting from the valence-band top, the study from r²SCAN's energies, in the same gap, has (+1/0) at 0.29 eV; (0/−1) at 2.04 eV.", "At a charge of 0, with four unpaired electrons and 94% of the atoms' spin on one Fe, it has 4 S at 2.35 Å, where Zn had 4 S at 2.35 Å. At a charge of −1, with three unpaired electrons and 98% of the atoms' spin on one Fe, it has 4 S at 2.33 Å, where Zn had 4 S at 2.35 Å.", "In HSE06 some of the charge is in a band at a charge of +4 and +2, so those are left out.", "HSE06 often makes so wide a gap too narrow, by a few tenths of an eV or, in the widest, by over 2 eV, so levels may lie further from one edge or both than is given, and one just inside the true gap may be missed.", "Another form of this crystal is 4 meV per atom lower, so this one may be unstable to a distortion that this supercell can't hold."]}, "run_times": {"this_property": ["Our DFT code, r²SCAN single point (8 atoms, 75 k-points): 6 s on 4 vCPUs (AMD EPYC).", "Our DFT code, HSE06 single point with band energies (8 atoms, 75 k-points, bands at 3 k-points): 46 s on 16 vCPUs (AMD EPYC).", "Our DFT code, r²SCAN single point with band energies (8 atoms, 147 k-points, bands at 4 k-points): 6 s on 4 vCPUs (AMD EPYC).", "Our DFT code, r²SCAN DFPT Γ-point phonons, permittivity and Born charges with their ground state (8 atoms, 5×5×5 k-mesh, further k-points of its own for the field's response): 24 s on 16 vCPUs (AMD EPYC).", "pydefect, finite-size charge corrections, 40 runs: 2 to 3 s each on 4 vCPUs, summing to 86 s.", "Its runs, timed or not, include those on the perfect crystal, and the semilocal search for the defect's structures."]}}